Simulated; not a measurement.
{"formula": "HfTeS", "space_group": "Aem2", "property": "relaxed structure and formation energy", "method": {"name": "r²SCAN+rVV10", "program": "dft", "known_error": "On layered crystals in our tests, it missed measured formation enthalpies by 0.08 eV per atom and volumes by 1.9% on average. Its competing phases and elements may have used any of our builds. Put on one zero, their energies agreed within 0.13 meV per atom in nine of ten, but about one magnetic run in fifty ended in another state."}, "notes": ["A learned potential took the relaxation's first steps, and DFT finished it. No distortion of lower symmetry was looked for, except any that an order of spins or orbitals brings, so the crystal may be unstable against one.", "The hull is built from a list of measured and predicted phases of these elements, in the same method. Most of those were relaxed by a learned potential and then loosely by DFT, which in a few left the potential's cell as it was.", "In our tests the cohesive energies of 22 transition metals missed by 0.4 eV per atom on average, and a compound carries its elements' errors in proportion.", "The formation energy is relative to hcp Hf, trigonal Te and orthorhombic S₈."], "caution": "Some of these results are doubtful; see the notes after them.", "structure": {"cell": {"a": 13.022, "b": 3.81, "c": 6.571}, "sites": [["Hf", "4c", 0.2195, 0.25, 0], ["Te", "4c", 0.3631, 0.25, 0.3343], ["S", "4c", 0.1209, 0.25, 0.6667]], "relaxed_in": "r²SCAN+rVV10", "before_relaxation": {"source": "a calculated one from the Alexandria database", "space_group": "Aem2", "cell": {"a": 14.494, "b": 3.802, "c": 6.568}, "sites": [["Hf", "4c", 0.2228, 0.25, 0], ["Te", "4c", 0.3546, 0.25, 0.3342], ["S", "4c", 0.1336, 0.25, 0.6672]]}}, "values": {"formation_energy_eV_per_atom": -1.365, "energy_above_hull_meV_per_atom": 28, "cohesive_energy_eV_per_atom": 5.45, "band_gap_eV": 0.0, "states_at_fermi_level_per_eV_per_atom": 0.03, "unenhanced_sommerfeld_coefficient_mJ_per_K2_per_mol_of_atoms": 0.07, "density_g_per_cm3": 6.89, "volume_Å3_per_atom": 27.17, "magnetic_order": "none", "formation_energy_with_spin_orbit_eV_per_atom": -1.362, "band_gap_with_spin_orbit_eV": 0.0, "states_at_fermi_level_with_spin_orbit_per_eV_per_atom": null, "dimensions_of_bonding": 2, "is_polar": true, "nearest_neighbours_Å": {"Hf–S": 2.54, "Hf–Te": 2.88}, "neighbours": {"Hf": "3 S (1 at 2.54 and 2 at 2.55 Å) and 3 Te at 2.88 Å [HfS₃Te₃ octahedron, angles 82 to 97°]", "Te": "3 Hf at 2.88 Å", "S": "3 Hf (1 at 2.54 and 2 at 2.55 Å)"}, "shortest_distances_of_other_pairs_Å": {"Hf–Hf": 3.8}, "lowest_mixture_of_other_formulas": [{"formula": "HfS2", "space_group": "P-3m1", "share_of_atoms": 0.5, "formation_energy_eV_per_atom": -1.806, "structure_is_from": "the Materials Project"}, {"formula": "HfTe2", "space_group": "P-3m1", "share_of_atoms": 0.5, "formation_energy_eV_per_atom": -0.981, "structure_is_from": "the Materials Project"}], "energy_above_that_mixture_meV_per_atom": 28}, "notes_on_the_results": {"notes": ["The values with spin–orbit coupling rest on a further run, with no atom moved. All the others leave it out. The states vary steeply with energy near the Fermi level, so their average can be far from the density at that level itself.", "The states at the Fermi level are averaged over about 0.1 eV. Its bands overlap so little that this average may be what gives it most of them, so they and the Sommerfeld coefficient are only rough.", "Through its 3 Te and 3 S, Hf shares edges with 6 Hf.", "The strongest bonds, judged by their lengths, form layers, and the shortest contact between those is S–S at 3.68 Å.", "Another structure of this formula, one from the Materials Project in space group P3m1, lies 8 meV per atom below the crystal. That structure has a formation energy of −1.373 eV per atom and 26.5 Å³ per atom, and is listed with 3 atoms in its primitive cell. On its own mesh of k-points, that structure's gap is 0.1 eV in r²SCAN+rVV10 (a full calculation, which looks between those k-points, may find it up to 1 eV narrower, or closed).", "No lower state came from starting with parallel spins.", "Any gap is under 0.05 eV, as the valence and conduction bands touch or nearly do.", "With spin–orbit coupling it has no gap, as the valence and conduction bands overlap by at least 0.13 eV.", "Its bands, in r²SCAN+rVV10, touch or overlap only slightly, and that functional can close a real gap."]}, "run_times": {"relaxation_and_ground_state": ["The learned potential PET-MAD, first guess at the structure, which DFT may not use (6 atoms): 14 s on 4 vCPUs (AMD EPYC).", "r²SCAN+rVV10 single point, 4 runs (6 atoms): from 16 s (243 k-points, light settings) to 22 s (243 k-points, spin-polarised, light settings) on 4 vCPUs (AMD EPYC), summing to 72 s.", "r²SCAN+rVV10 relaxation, 2 runs (6 atoms): 17 s (300 k-points, 6 steps) and 19 s (600 k-points, 5 steps) on 16 vCPUs (AMD EPYC).", "r²SCAN+rVV10 single point with band energies, 2 runs (6 atoms, 324 k-points): 12 s (bands at 277 k-points) and 28 s (bands at 764 k-points) on 16 vCPUs (AMD EPYC).", "r²SCAN+rVV10 single point with band energies (6 atoms, 324 k-points, bands at 8 k-points): 20 s on 4 vCPUs (AMD EPYC).", "r²SCAN+rVV10 single point with density of states (6 atoms, 128 k-points, 1,024-point k-mesh for the density of states): 14 s on 16 vCPUs (AMD EPYC).", "r²SCAN+rVV10+SOC single point with density of states (6 atoms, 128 k-points, 1,024-point k-mesh for the density of states): 31 s on 16 vCPUs (AMD EPYC).", "r²SCAN+rVV10+SOC single point with band energies (6 atoms, 128 k-points, bands at 10 k-points): 11 s on 16 vCPUs (AMD EPYC).", "Together these used 42 vCPU-minutes."]}}